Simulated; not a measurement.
{"material": "I4/mmm WSi₂(001) on I-4 Ni₃P(110)", "family": "joints between two conductors", "design": {"substrate": "Ni3P", "film": "WSi2", "fit": 1}, "method": "One abrupt interface between two stoichiometric slabs in vacuum, at 0 K, with the film strained to the substrate. Indices are on the axes of each space group's standard setting. Each crystal was relaxed beforehand in r²SCAN+rVV10 in VASP. The learned potential PET-MAD ranked its faces and endings, and with D3 chose the arrangement, and but for magnetic metals and some other magnets set the film's thinning and inner displacements and each slab's far face, which DFT holds as they are. r²SCAN+rVV10 in our DFT code (PAW, 480 eV, dipole correction) relaxed up to 6 Å on each side of the interface, and the same atoms of each slab alone, for up to three pairs of endings. The values are those of the pair with the highest work of separation less the cost of its two cuts, which is the potential's less what the bare slabs gain in DFT.", "check_against_measurements": {"summary": "The works were compared with published values for 30 pairs. The 6 pairs of solid elements, whose values rest on estimated surface energies, were 0.27 J/m² off (root mean square), but the 24 of a metal on a carbide, nitride or boride, mostly measured as liquid drops and then raised by 28% (the median by which the solid metals' calculated surface energies exceed their liquids' measured surface tensions), were 1.3 J/m² too high on average, and their differences hardly beat predicting none (1.15 against 1.26 J/m²). The work functions of 41 faces, nearly all of elements, were 0.31 eV off, and 0.11 eV too low on average. Works between other compounds, and the distance, are unchecked. About a fifth of the library was added after this comparison: most of its magnets, ordered alloys and semimetals, every crystal of over 24 atoms, and those with Pr, Nd or a noble gas.", "properties": {"work of separation": {"bar": "missed, with an error in a change of 1.18 J/m², against a bar of 0.45 and 1.44 for predicting no change", "least_change_taken_as_resolved": "1.45 J/m²"}, "contact potential": {"bar": "missed, with an error in a change of 0.41 eV, against a bar of 0.30 and 0.82 for predicting no change", "least_change_taken_as_resolved": "0.45 eV"}}}, "warnings": ["Nothing tests how far the two crystals would react in time, or whether this interface could be grown. Other faces, endings or oxygen contents can give very different values."], "substrate": {"formula": "Ni3P", "space_group": "I-4", "lattice_lengths_A": [8.844, 8.844, 4.317], "face": "(110)", "cells_in_the_ending": 1, "outer_planes_before_relaxing": "Ni₂, NiP at 0.4 Å, P at 1.0 Å, Ni at 1.3 Å", "on_the_relaxed_bare_face": "each element's outermost atom lies at a depth of 0.0 Å for Ni and 0.1 Å for P", "bare_work_function_eV": 4.89}, "film": {"formula": "WSi2", "space_group": "I4/mmm", "lattice_lengths_A": [3.204, 3.204, 7.795], "face": "(001)", "cells_in_the_ending": 1, "outer_planes_before_relaxing": "Si, W at 1.3 Å, Si at 2.6 Å", "on_the_relaxed_bare_face": "each element's outermost atom lies at a depth of 0.0 Å for Si and 1.3 Å for W", "note": "The lattice lengths are the unstrained crystal's, and the bare levels the strained film's.", "bare_work_function_eV": 4.63}, "fit": "8 cells of WSi₂(001) on 3 of Ni₃P(110), with [1-10] along [1-13], in 81.0 Å² and 168 atoms; the film is strained by +1.1% and −2.4% in the plane and +0.4% along its normal", "values": {"work_of_separation_J_per_m2": 3.2, "shortest_distance_across_A": 2.18, "contact_potential_eV": -0.26}, "standard_errors": {}, "definitions": {"work_of_separation_J_per_m2": "The energy to part the interface into two relaxed slabs, with the film still strained.", "shortest_distance_across_A": "The shortest distance between an atom of the substrate and one of the film.", "contact_potential_eV": "The film's work function less the substrate's, on the bare faces that join."}, "search": ["the learned potential PET-MAD, with D3's dispersion, relaxed 32 placings, and has a work of separation of 3.32 J/m² for this one", "Ni₃P ends, before relaxing and in one cell of its face, in Ni₂, NiP at 0.4 Å, P at 1.0 Å, Ni at 1.3 Å", "WSi₂ ends, before relaxing and in one cell of its face, in Si, W at 1.3 Å, Si at 2.6 Å"], "other_endings": [], "bonding": "shortest distance across 2.18 Å (Si–Ni, the film's atom first); contacts within 1.17 times their covalent radii and 0.7 Å of both atoms' shortest: Si–Ni 23.5 per nm² at 2.18–2.67 Å, Si–P 2.5 per nm² at 2.35–2.45 Å, W–Ni 3.7 per nm² at 2.88–2.93 Å", "structure": {"cell_A": [[6.475, 6.254, 0.0], [-6.475, 6.254, 0.0], [0.0, 0.0, 36.0]], "symbols": "Ni Ni P Ni P Ni Ni Ni Ni Ni Ni P Ni P Ni Ni Ni Ni P Ni P Ni Ni Ni Ni Ni Ni P Ni P Ni Ni Ni Ni P Ni P Ni Ni Ni Ni Ni Ni P Ni P Ni Ni Ni Ni P Ni P Ni Ni Ni Ni Ni Ni P Ni P Ni Ni Ni Ni P Ni P Ni Ni Ni Ni Ni Ni P Ni P Ni Ni Ni Ni P Ni P Ni Ni Ni Ni Ni Ni P Ni P Ni Ni Si W Si Si W Si Si W Si Si W Si Si W Si Si W Si Si W Si Si W Si Si W Si Si W Si Si W Si Si W Si Si W Si Si W Si Si W Si Si W Si Si W Si Si W Si Si W Si Si W Si Si W Si Si W Si Si W Si Si W Si", "substrate_atoms": 96, "positions_from_the_learned_potential_A": [[-5.28, 5.36, 6.52], [2.18, 9.21, 6.56], [-3.13, 4.74, 6.69], [1.1, 6.92, 6.8], [-1.04, 7.45, 7.11], [0.1, 9.29, 7.59], [0.01, 11.84, 8.59], [-4.33, 4.32, 8.65], [2.15, 8.19, 8.95], [-0.01, 6.96, 9.08], [0.04, 9.59, 9.98], [-3.32, 5.22, 10.31], [-5.48, 5.62, 10.89], [-1.0, 7.9, 10.84], [2.14, 9.71, 11.21], [1.18, 7.3, 11.27], [-3.13, 5.21, 12.55], [-0.01, 9.09, 12.58], [1.16, 10.88, 12.95], [-1.18, 6.94, 12.92], [1.01, 7.31, 13.52], [2.2, 9.18, 13.83], [-4.3, 5.61, 14.66], [-0.03, 10.6, 14.84], [-0.06, 8.25, 15.16], [2.18, 6.95, 15.32], [2.19, 9.64, 16.21], [1.04, 11.5, 16.53], [-3.27, 5.71, 16.98], [1.07, 7.97, 16.98], [0.01, 9.9, 17.63], [-1.06, 7.3, 17.56], [3.35, 5.36, 6.52], [-2.14, 9.21, 6.56], [-0.97, 10.99, 6.69], [-3.21, 6.92, 6.8], [1.12, 1.2, 7.11], [2.26, 3.03, 7.59], [2.17, 5.59, 8.59], [4.3, 4.32, 8.65], [-2.17, 8.19, 8.95], [-4.33, 6.96, 9.08], [2.2, 3.34, 9.98], [5.31, 5.22, 10.31], [3.16, 5.62, 10.89], [1.16, 1.64, 10.84], [-2.18, 9.71, 11.21], [-3.14, 7.3, 11.27], [-1.0, 11.48, 12.59], [2.14, 2.82, 12.58], [3.32, 4.63, 12.98], [-5.53, 6.93, 12.95], [-3.33, 7.32, 13.52], [-2.12, 9.19, 13.85], [4.32, 5.59, 14.79], [2.11, 4.32, 14.84], [-4.42, 8.22, 15.2], [-2.11, 7.01, 15.27], [-2.1, 9.67, 16.23], [3.11, 5.17, 16.59], [5.2, 5.81, 17.62], [-3.2, 7.93, 16.97], [2.1, 3.44, 17.64], [-5.34, 7.2, 17.62], [-0.96, 5.36, 6.52], [0.02, 2.96, 6.56], [1.19, 4.74, 6.69], [5.42, 6.92, 6.8], [3.28, 7.45, 7.11], [-2.06, 3.03, 7.59], [-2.15, 5.59, 8.59], [-0.02, 4.32, 8.65], [-0.01, 1.93, 8.95], [4.3, 6.96, 9.08], [-2.12, 3.34, 9.98], [0.99, 5.22, 10.31], [-1.16, 5.62, 10.89], [3.32, 7.9, 10.84], [-0.02, 3.45, 11.21], [-0.98, 1.04, 11.27], [1.19, 5.21, 12.55], [-2.17, 2.81, 12.58], [-0.99, 4.62, 12.94], [3.15, 6.91, 12.95], [5.31, 7.3, 13.56], [0.02, 2.92, 13.87], [0.01, 5.6, 14.66], [-2.19, 4.34, 14.81], [4.24, 8.25, 15.19], [-0.04, 0.66, 15.43], [0.04, 3.35, 16.25], [-1.14, 5.25, 16.5], [0.92, 5.71, 17.05], [-1.13, 1.66, 17.02], [-2.15, 3.53, 17.52], [3.09, 7.19, 17.66], [0.3, 11.68, 29.48], [5.15, 6.99, 28.18], [0.29, 11.68, 26.94], [5.15, 6.99, 25.63], [0.29, 11.68, 24.33], [5.16, 7.0, 23.02], [0.28, 11.71, 21.73], [5.15, 6.99, 20.45], [0.38, 11.69, 19.16], [-2.94, 8.56, 29.48], [1.91, 3.87, 28.18], [-2.94, 8.56, 26.94], [1.91, 3.86, 25.63], [-2.95, 8.56, 24.33], [1.91, 3.86, 23.03], [-2.94, 8.55, 21.73], [1.94, 3.88, 20.48], [-2.92, 8.58, 19.2], [0.3, 8.56, 29.48], [-1.33, 10.12, 28.18], [0.29, 8.56, 26.94], [-1.33, 10.12, 25.63], [0.29, 8.56, 24.33], [-1.33, 10.12, 23.03], [0.28, 8.53, 21.76], [-1.31, 10.12, 20.45], [0.27, 8.43, 19.26], [3.53, 8.56, 29.48], [1.91, 10.12, 28.18], [3.53, 8.56, 26.94], [1.91, 10.12, 25.63], [3.53, 8.56, 24.33], [1.91, 10.12, 23.05], [3.55, 8.55, 21.74], [1.86, 10.12, 20.55], [3.45, 8.7, 19.26], [-2.94, 5.43, 29.48], [-4.56, 6.99, 28.18], [-2.94, 5.43, 26.94], [-4.56, 6.99, 25.63], [-2.95, 5.43, 24.33], [-4.56, 7.0, 23.03], [-2.96, 5.43, 21.72], [-4.57, 7.0, 20.45], [-2.98, 5.33, 19.13], [0.3, 5.43, 29.48], [-1.33, 6.99, 28.18], [0.29, 5.43, 26.94], [-1.33, 6.99, 25.63], [0.29, 5.43, 24.33], [-1.33, 6.98, 23.03], [0.3, 5.43, 21.72], [-1.35, 6.96, 20.46], [0.3, 5.44, 19.16], [3.53, 5.43, 29.48], [1.91, 6.99, 28.18], [3.53, 5.43, 26.94], [1.91, 6.99, 25.63], [3.53, 5.43, 24.33], [1.92, 6.99, 23.04], [3.56, 5.43, 21.72], [1.94, 6.99, 20.48], [3.48, 5.37, 19.15], [0.3, 2.3, 29.48], [-1.33, 3.87, 28.18], [0.29, 2.3, 26.94], [-1.33, 3.86, 25.63], [0.29, 2.3, 24.33], [-1.32, 3.87, 23.03], [0.29, 2.29, 21.69], [-1.31, 3.87, 20.44], [0.35, 2.48, 19.09]], "relaxed_positions_A": [[-5.28, 5.36, 6.52], [2.18, 9.21, 6.56], [-3.13, 4.74, 6.69], [1.1, 6.92, 6.8], [-1.04, 7.45, 7.11], [0.1, 9.29, 7.59], [0.01, 11.84, 8.59], [-4.33, 4.32, 8.65], [2.15, 8.19, 8.95], [-0.01, 6.96, 9.08], [0.04, 9.59, 9.98], [-3.32, 5.22, 10.31], [-5.48, 5.62, 10.89], [-1.0, 7.9, 10.84], [2.14, 9.71, 11.21], [1.18, 7.3, 11.27], [-3.14, 5.22, 12.55], [-0.01, 9.08, 12.61], [1.16, 10.89, 12.96], [-1.18, 6.94, 12.94], [1.02, 7.32, 13.54], [2.2, 9.2, 13.87], [-4.3, 5.61, 14.68], [-0.01, 10.6, 14.87], [-0.03, 8.26, 15.22], [2.19, 6.95, 15.36], [2.21, 9.66, 16.26], [1.04, 11.54, 16.55], [-3.29, 5.72, 17.02], [1.1, 7.96, 17.03], [0.13, 9.94, 17.78], [-1.06, 7.24, 17.63], [3.35, 5.36, 6.52], [-2.14, 9.21, 6.56], [-0.97, 10.99, 6.69], [-3.21, 6.92, 6.8], [1.12, 1.2, 7.11], [2.26, 3.03, 7.59], [2.17, 5.59, 8.59], [4.3, 4.32, 8.65], [-2.17, 8.19, 8.95], [-4.33, 6.96, 9.08], [2.2, 3.34, 9.98], [5.31, 5.22, 10.31], [3.16, 5.62, 10.89], [1.16, 1.64, 10.84], [-2.18, 9.71, 11.21], [-3.14, 7.3, 11.27], [-0.99, 11.47, 12.59], [2.15, 2.82, 12.61], [3.33, 4.63, 12.99], [-5.51, 6.93, 12.96], [-3.31, 7.33, 13.53], [-2.11, 9.21, 13.92], [4.33, 5.58, 14.77], [2.11, 4.31, 14.85], [-4.41, 8.21, 15.21], [-2.08, 7.03, 15.31], [-2.02, 9.69, 16.33], [3.15, 5.19, 16.58], [5.22, 5.75, 17.63], [-3.18, 7.93, 16.99], [2.18, 3.47, 17.66], [-5.43, 7.26, 17.74], [-0.96, 5.36, 6.52], [0.02, 2.96, 6.56], [1.19, 4.74, 6.69], [5.42, 6.92, 6.8], [3.28, 7.45, 7.11], [-2.06, 3.03, 7.59], [-2.15, 5.59, 8.59], [-0.02, 4.32, 8.65], [-0.01, 1.93, 8.95], [4.3, 6.96, 9.08], [-2.12, 3.34, 9.98], [0.99, 5.22, 10.31], [-1.16, 5.62, 10.89], [3.32, 7.9, 10.84], [-0.02, 3.45, 11.21], [-0.98, 1.04, 11.27], [1.2, 5.21, 12.56], [-2.17, 2.82, 12.59], [-1.0, 4.63, 12.95], [3.15, 6.91, 12.97], [5.33, 7.31, 13.55], [0.03, 2.93, 13.87], [0.02, 5.59, 14.66], [-2.2, 4.34, 14.81], [4.24, 8.25, 15.17], [-0.02, 0.67, 15.43], [0.03, 3.33, 16.27], [-1.15, 5.26, 16.47], [0.93, 5.67, 17.08], [-1.19, 1.6, 17.0], [-2.08, 3.56, 17.62], [3.14, 7.18, 17.71], [0.29, 11.67, 29.56], [5.15, 6.98, 28.26], [0.29, 11.67, 27.01], [5.15, 6.98, 25.7], [0.29, 11.67, 24.41], [5.14, 6.99, 23.08], [0.27, 11.73, 21.79], [5.11, 6.97, 20.51], [0.38, 11.75, 19.23], [-2.95, 8.54, 29.56], [1.91, 3.85, 28.26], [-2.95, 8.54, 27.01], [1.91, 3.85, 25.7], [-2.95, 8.54, 24.41], [1.9, 3.85, 23.09], [-2.94, 8.57, 21.8], [1.94, 3.85, 20.51], [-2.91, 8.56, 19.23], [0.29, 8.54, 29.56], [-1.33, 10.11, 28.26], [0.29, 8.54, 27.01], [-1.33, 10.11, 25.7], [0.29, 8.54, 24.41], [-1.33, 10.11, 23.09], [0.27, 8.53, 21.81], [-1.29, 10.12, 20.48], [0.27, 8.39, 19.3], [3.53, 8.54, 29.56], [1.91, 10.11, 28.26], [3.53, 8.54, 27.01], [1.91, 10.11, 25.7], [3.52, 8.54, 24.41], [1.9, 10.11, 23.11], [3.54, 8.56, 21.8], [1.83, 10.11, 20.58], [3.43, 8.69, 19.31], [-2.95, 5.42, 29.56], [-4.57, 6.98, 28.26], [-2.95, 5.42, 27.01], [-4.57, 6.98, 25.7], [-2.95, 5.42, 24.41], [-4.57, 6.99, 23.09], [-2.98, 5.42, 21.78], [-4.52, 6.96, 20.51], [-2.97, 5.32, 19.17], [0.29, 5.42, 29.56], [-1.33, 6.98, 28.26], [0.29, 5.42, 27.01], [-1.33, 6.98, 25.7], [0.29, 5.42, 24.41], [-1.34, 6.97, 23.1], [0.31, 5.4, 21.78], [-1.37, 6.98, 20.52], [0.24, 5.56, 19.19], [3.53, 5.42, 29.56], [1.91, 6.98, 28.26], [3.53, 5.42, 27.01], [1.91, 6.98, 25.7], [3.52, 5.42, 24.41], [1.91, 6.97, 23.09], [3.56, 5.4, 21.76], [1.94, 6.98, 20.51], [3.45, 5.3, 19.13], [0.29, 2.29, 29.56], [-1.33, 3.85, 28.26], [0.29, 2.29, 27.01], [-1.33, 3.85, 25.7], [0.29, 2.29, 24.41], [-1.32, 3.85, 23.09], [0.29, 2.26, 21.69], [-1.32, 3.87, 20.47], [0.16, 3.05, 18.62]], "largest_force_eV_per_A": 0.045}, "run_times": ["structure search with the learned potential PET-MAD and D3 (168 atoms): 154 s on 16 vCPUs (Intel Xeon).", "r²SCAN+rVV10 relaxation of a slab in our DFT code, 3 runs (72 to 168 atoms): 71 to 1,026 s each on 16 vCPUs (Intel Xeon).", "r²SCAN+rVV10 single point of a slab in our DFT code, 3 runs (72 to 168 atoms): 71 to 506 s each on 16 vCPUs (Intel Xeon)."]}